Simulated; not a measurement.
{"formula": "Ba3ScHf2O9", "space_group": "P-3m1", "property": "band gap", "method": {"name": "HSE06, without phonons or spin–orbit coupling", "program": "dft", "known_error": "In our tests HSE06 and r²SCAN disagreed on which magnets are half-metals, as on Co₂MnSi and Co₂FeSi, and we have no test of one spin's gap against measurement."}, "notes": ["HSE06 exaggerates a metal's splitting of the spins, and can make a half-metal of one that really has no such gap, or no moments.", "The calculation keeps the crystal's symmetry, so it could miss a gap that needs orbitals or charges to order, or atoms to pair.", "The remaining notes are on the crystal's structure and ground state.", "r²SCAN can give a metal moments that are too large, or that the real one lacks, and can choose the wrong order."], "caution": "The crystal's structure or ground state is in some doubt; see the notes after the results.", "values": {"band_gap_eV": 0.0, "gap_of_one_spin_eV": 5.75, "sizes_of_the_largest_moments_within_atomic_spheres_μB": {"O": 0.15}}, "structure": {"cell": {"a": 5.911, "c": 7.249}, "sites": [["Ba", "1a", 0, 0, 0], ["Ba", "2d", "1/3", "2/3", 0.3374], ["Sc", "1b", 0, 0, 0.5], ["Hf", "2d", "1/3", "2/3", 0.8321], ["O", "3e", 0.5, 0, 0], ["O", "6i", 0.1679, 0.8321, 0.6685]], "relaxed_in": "r²SCAN", "starting_structure": "a calculated one from the Alexandria database"}, "ground_state": {"method": "r²SCAN", "program": "dft", "energy_above_hull_meV_per_atom": 32, "band_gap_eV": 0.0, "band_gap_with_spin_orbit_eV": 0.0, "magnetic_order": "ferromagnetic", "kind_of_order_is_decided_in_this_method": false}, "notes_on_the_results": {"notes": ["It is a half-metal in HSE06: the majority spin has a gap of 5.75 eV, with the Fermi level about 0.4 eV above the gap's lower edge.", "In r²SCAN it is a half-metal too.", "The remaining notes are on the crystal's structure and ground state.", "The magnetic order is undecided, since the lowest states are too close to rank with confidence.", "The ground state's Fermi level lies about 0.2 eV below a gap of about 4.3 eV, with 1 hole between them for every 15 atoms. The crystal's carriers and moments are those of holes in its anions' p bands. A functional without exact exchange spreads such holes too far, and so can a hybrid on the same symmetric structure. A real crystal would probably trap them, on single anions or in bonds between two, and not be a magnetic metal."]}, "run_times": {"this_property": ["HSE06 single point with band energies (15 atoms, 100 k-points, bands at 6 k-points, spin-polarised): 2.0 min on 16 vCPUs (AMD EPYC)."]}}